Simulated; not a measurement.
{"formula": "C14H18N2O5Zn", "space_group": "C2/c", "property": "band gap", "method": {"name": "HSE06, without phonons or spin–orbit coupling, but for the values that name the coupling", "program": "dft", "known_error": "In our tests on 150 semiconductors to which it gave 1 to 4 eV, HSE06 missed the measured gap by 0.3 eV on average, and was up to about 1 eV too narrow in ionic ones."}, "notes": ["Coordinates of k are in the reciprocal axes of the conventional cell."], "values": {"band_gap_eV": 3.49, "gap_type": "direct", "valence_top_at": "zone-boundary point k = (0, 1, 0)", "conduction_bottom_at": "zone-boundary point k = (0, 1, 0)", "least_direct_gap_eV": 3.49, "band_gap_with_spin_orbit_eV": 3.49}, "structure": {"cell": {"a": 10.866, "b": 18.55, "c": 7.061, "beta": 117.09}, "sites": [["N", "8f", -0.0003, 0.1503, 0.0661], ["H", "8f", 0.0389, 0.3683, 0.5084], ["H", "8f", 0.0738, 0.2849, 0.8539], ["H", "8f", 0.0839, 0.0468, 0.1391], ["H", "8f", 0.0969, 0.0501, 0.4786], ["H", "8f", 0.1161, 0.2445, 0.4932], ["H", "8f", 0.1313, 0.2401, 0.1708], ["H", "8f", 0.2146, 0.1649, 0.5708], ["H", "8f", 0.2141, 0.1561, 0.2381], ["H", "8f", 0.2279, 0.4541, 0.5598], ["Zn", "4e", 0, 0.855, 0.25], ["C", "8f", 0.0031, 0.9241, 0.861], ["C", "8f", 0.0226, 0.4261, 0.5057], ["C", "8f", 0.1066, 0.4519, 0.0294], ["C", "8f", 0.1221, 0.1892, 0.4447], ["C", "8f", 0.1252, 0.1863, 0.2278], ["C", "8f", 0.1279, 0.4738, 0.5346], ["C", "8f", 0.2219, 0.4003, 0.0679], ["O", "4e", 0, 0.7462, 0.25], ["O", "8f", 0.1568, 0.0732, 0.8565], ["O", "8f", 0.1977, 0.3345, 0.0326]], "relaxed_in": "r²SCAN+rVV10", "starting_structure": "a measured one from the Crystallography Open Database"}, "ground_state": {"method": "r²SCAN+rVV10", "program": "dft", "energy_above_hull_meV_per_atom": 146, "band_gap_eV": 2.41, "magnetic_order": "none"}, "notes_on_the_results": {"notes": ["Spin–orbit coupling doesn't change the gap in r²SCAN on this structure, and so is taken not to change HSE06's."]}, "run_times": {"this_property": ["HSE06 single point with band energies (80 atoms, 20 k-points, bands at 3 k-points): 43 s on 32 vCPUs (AMD EPYC).", "r²SCAN single point, 2 runs (80 atoms): 10 s (20 k-points) and 19 s (60 k-points) on 16 vCPUs (AMD EPYC).", "r²SCAN single point with band energies, 2 runs (80 atoms, 20 k-points): 14 s (bands at 16 k-points) and 23 s (bands at 60 k-points) on 16 vCPUs (AMD EPYC).", "r²SCAN+SOC single point with band energies (80 atoms, 20 k-points, with a search for the band edges over many further k-points): 31 s on 16 vCPUs (AMD EPYC).", "Together these used 49 vCPU-minutes.", "Of these, the runs added for a study of the band edges with spin–orbit coupling (methods run: r²SCAN, r²SCAN+SOC) used 26 vCPU-minutes.", "A calculation may also rest on runs that weren't added for it."]}}